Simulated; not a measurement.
{"formula": "S4I2O15", "space_group": "P1", "property": "point defect", "of": {"defect": "interstitial H"}, "method": {"name": "r²SCAN+rVV10 supercell at one k-point, searched from several starting structures in PBEsol, corrected for its size, and set against HSE06's band edges", "program": "VASP 6.6.1, with our DFT code for the band edges and the permittivity, and pydefect 0.10.1 for the correction"}, "notes": ["Charges from +1 to −1 were calculated, in a supercell of 63 atoms whose images lie 9.8 Å apart. There, at one mean-value k-point, away from Γ, VASP relaxed twelve defect structures with PBEsol, and then, with r²SCAN+rVV10, the best at each charge that the defect held. A relaxation stops, often at its first step in the second functional, once it is predicted to gain under 4 meV more in the first or 8 meV in the second, and that gain is counted. One that runs out of steps may have up to 50 meV left. The size correction (after Kumagai and Oba) uses a static permittivity of 3.5 to 13.9 by axis.", "Only its likeliest places were calculated, so a lower one may have been missed. Only the nearest neighbours are listed, so longer bonds may be left out.", "The remaining notes are on the crystal's structure and ground state.", "The gap in r²SCAN+rVV10 is typically 20 to 30% too narrow, by our tests."], "caution": "Some of these results are doubtful; see the notes after them.", "values": {"stable_charges": null, "transition_levels": null, "formation_energy_with_fermi_level_at_valence_band_top_eV": null, "formation_energy_with_fermi_level_in_mid_gap_eV": null}, "structure": {"cell": {"a": 5.309, "b": 6.693, "c": 8.983, "alpha": 96.04, "beta": 94.38, "gamma": 109.51}, "sites": [["S", "1a", 0, 0, 0], ["S", "1a", 0.162, 0.5359, 0.6264], ["S", "1a", 0.5729, 0.0429, 0.402], ["S", "1a", 0.815, 0.558, 0.046], ["I", "1a", 0.2999, 0.0287, 0.7165], ["I", "1a", 0.4944, 0.5532, 0.3293], ["O", "1a", 0.0551, 0.0684, 0.1579], ["O", "1a", 0.0734, 0.5507, 0.0235], ["O", "1a", 0.1487, 0.5391, 0.4578], ["O", "1a", 0.2467, 0.9646, 0.9402], ["O", "1a", 0.2985, 0.3954, 0.6731], ["O", "1a", 0.3236, 0.0275, 0.4791], ["O", "1a", 0.3864, 0.7648, 0.696], ["O", "1a", 0.4686, 0.8293, 0.2814], ["O", "1a", 0.5711, 0.3879, -0.0082], ["O", "1a", 0.6168, 0.2099, 0.3071], ["O", "1a", 0.7731, 0.7573, 0.9732], ["O", "1a", 0.7922, 0.0402, 0.5029], ["O", "1a", 0.8282, 0.6293, 0.2189], ["O", "1a", 0.8826, 0.1057, 0.9005], ["O", "1a", 0.9072, 0.5212, 0.674]], "relaxed_in": "r²SCAN+rVV10", "starting_structure": "a calculated one from the Materials Project"}, "ground_state": {"method": "r²SCAN+rVV10", "program": "our DFT code", "energy_above_hull_meV_per_atom": 0, "magnetic_order": "none"}, "notes_on_the_results": {"notes": ["The band edges are HSE06's, by our DFT code, 3.7 eV apart. Aligned by the mean electrostatic potential, HSE06's valence-band top lies 0.67 eV below r²SCAN+rVV10's, and its conduction-band bottom 0.40 eV above r²SCAN+rVV10's, whose gap is 2.67 eV with the supercell's settings. These values leave out spin–orbit coupling, which hardly changes the ground state's gap. Unless it is said below, a deep level stays put while those edges move, so its depth changes by that edge's shift.", "The defect's levels aren't settled, since at a charge of −1 the whole cell rearranged. Started from the same rearrangement, the perfect supercell gains nothing that matters in PBEsol, so the rearrangement is the defect's own, and reaches too far for this cell.", "The study goes on without counting those runs of the defect, so none of the numbers below is settled. As the Fermi level rises through the gap, the defect's charge goes from +1 to −1. (+1/−1) lies 1.93 eV above the valence-band top and 1.81 eV below the conduction-band bottom. It takes more than one electron at once (negative U), and there the charge 0 lies 0.18 eV higher. A missing state could only deepen the donor level.", "At a charge of +1, it has 1 O at 1.06 Å. At a charge of −1, it has 1 O at 1.00 Å, and 2 O atoms have moved 1.2 to 1.3 Å off their sites.", "Formation energy, not settled: 1.23 eV with the Fermi level in mid-gap (−0.63 eV at the valence-band top and −0.52 eV at the conduction-band bottom), with a chemical potential, counted from the element at 0 K, of −1.83 eV for H, in equilibrium with solid S₅I₂O₁₈ from the Materials Project, solid S₂I₂O₁₁ from the Materials Project and solid HS₂IO₈ from the Materials Project. By these energies the crystal can't form from I₂ and O₂ at 1000 K and 1 bar (−1.06 eV for I and −1.10 eV for O), so the growth that needs the least of those gases is taken, whether or not it is the best. Steam and other gaseous compounds are counted only as solids at 0 K, so in a crystal that hydrogen reduces easily the true energy is higher. Where the energy is below zero, the defect would form until it had moved the Fermi level. From H₂ gas at 1000 K and 1 bar, whatever else that would form, H⁺ costs −1.75 eV with the Fermi level at the valence-band top.", "At a charge of 0 the defect can capture an electron from the conduction-band bottom, which frees 1.99 eV. Its luminescence isn't settled, since its levels aren't, so these numbers are only for information. The atoms then rearrange, by 14.2 amu^½ Å in mass-weighted distance, and give 1.79 eV to phonons, so the emission peaks at 0.20 eV. Of that relaxation, 0.34 eV is the correction for the cell's size, mostly for the ions' polarisation beyond it. The motion and its forces are only those within the cell. An atom moves by 1.5 Å or more, so that distance is too long if a like site lies nearer. By the forces that set off that motion, the phonons' mean energy is 44 meV, and so the Huang–Rhys factor is 40. That makes the band 0.66 eV wide at half its height in the cold, and 0.79 eV at 300 K. The two states' parabolas cross 0.01 eV up, which is the classical barrier to capture without light. Any error in HSE06's gap passes into these energies. This capture is at the level (0/−1), 1.74 eV above the valence-band top and 1.99 eV below the conduction-band bottom. That isn't among the levels above, since the state at a charge of 0 misses being stable by 0.18 eV where it comes nearest. In that state, with one unpaired electron and 85% of the atoms' spin on one I and one O, it has 1 O at 1.09 Å.", "At a charge of −1 at least one starting structure didn't settle, or rearranged the whole cell, and is left out.", "These further numbers aren't settled. Another state at a charge of −1 isn't counted, since the whole cell rearranged. If it is counted, then by r²SCAN+rVV10's own states, at +1, 0 and −1, (+1/−1) lies 1.79 eV above the valence-band top. The formation energy in mid-gap is then 1.07 eV, under the conditions of growth that favour the defect most."], "on_the_method": {"known_error": "This sort of defect wasn't checked systematically, but donors' levels deeper than 0.1 eV were 0.4 eV from measured ones on average, and anion vacancies' 0.6 eV; formation energies were 0.5 eV off for Schottky and Frenkel pairs, nearly all in halides, and a like calculation of neutral oxygen vacancies was 0.8 eV off."}}, "run_times": {"this_property": ["Our DFT code, r²SCAN single point (21 atoms, 40 k-points): 27 s on 4 vCPUs (AMD EPYC).", "Our DFT code, r²SCAN single point (21 atoms, 140 k-points): 22 s on 16 vCPUs (AMD EPYC).", "Our DFT code, r²SCAN single point with band energies, 2 runs (21 atoms, 40 k-points): 13 s (bands at 29 k-points) and 17 s (bands at 102 k-points) on 16 vCPUs (AMD EPYC).", "Our DFT code, HSE06 single point with band energies (21 atoms, 40 k-points, bands at 3 k-points): 3.5 min on 16 vCPUs (AMD EPYC).", "Our DFT code, r²SCAN single point with band energies (21 atoms, 72 k-points, bands at 4 k-points): 13 s on 16 vCPUs (AMD EPYC).", "Our DFT code, r²SCAN DFPT Γ-point phonons, permittivity and Born charges with their ground state (21 atoms, 60 k-points, further k-points of its own for the field's response): 1.9 min on 16 vCPUs (AMD EPYC).", "pydefect, finite-size charge corrections, 15 runs: 2 to 4 s each on 4 vCPUs, summing to 38 s.", "Its runs, timed or not, include those on the perfect crystal, and any on an element, but not those behind its hull of competing phases."]}}